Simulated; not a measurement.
{"formula": "LuBi3O6", "space_group": "R-3", "property": "relaxed structure and formation energy", "method": {"name": "r²SCAN", "program": "dft", "known_error": "On oxides and halides in our tests, it missed measured formation enthalpies by 0.07 eV per atom and volumes by 1% on average. Its competing phases and elements may have used any of our builds. Put on one zero, their energies agreed within 0.13 meV per atom in nine of ten, but about one magnetic run in fifty ended in another state."}, "notes": ["The values with spin–orbit coupling rest on a further run, with no atom moved. All the others leave it out. In our tests on four compounds of Pb, formation energies lay 0.12 eV per atom below measured enthalpies on average without the coupling, and 0.03 below with it.", "The hull is built from a list of measured and predicted phases of these elements, in the same method. Most of those were relaxed by a learned potential and then loosely by DFT, which in a few left the potential's cell as it was.", "Without spin–orbit coupling, which lowers free atoms of Tl, Pb, Bi and Po, the cohesive energy is too high.", "A label such as Lu1 counts that element's sites, in the structure's order.", "The formation energy is relative to hcp Lu (ferromagnetic in r²SCAN, unlike the real metal; the moments lower that metal by about 25 meV per Lu atom), rhombohedral Bi and O₂ molecules.", "Our list of phases has no other structure of this formula, so none was compared.", "The relaxed crystal is itself among the listed phases, one from the Materials Project.", "With spin–orbit coupling a gap in r²SCAN is usually too narrow, so it needn't be nearer the real one than the gap without."], "values": {"formation_energy_eV_per_atom": -1.861, "energy_above_hull_meV_per_atom": 67, "cohesive_energy_eV_per_atom": 4.68, "band_gap_eV": 2.75, "gap_is_direct": false, "least_direct_gap_eV": 2.9, "density_g_per_cm3": 8.83, "volume_Å3_per_atom": 16.89, "magnetic_order": "none", "formation_energy_with_spin_orbit_eV_per_atom": -1.727, "band_gap_with_spin_orbit_eV": 2.5, "least_direct_gap_with_spin_orbit_eV": 2.57, "dimensions_of_bonding": 3, "is_polar": false, "nearest_neighbours_Å": {"Bi–O": 2.12, "Lu–O": 2.22}, "neighbours": {"Lu1": "6 O at 2.22 Å [LuO₆ octahedron, angles 83 to 97°]", "Lu2": "6 O at 2.22 Å [LuO₆ octahedron, angles 86 to 94°]", "Bi": "6 O at 2.12 to 2.88 Å", "O1": "3 Bi (1 at 2.21, 1 at 2.43 and 1 at 2.71 Å) and 1 Lu at 2.22 Å", "O2": "3 Bi (1 at 2.12, 1 at 2.40 and 1 at 2.88 Å) and 1 Lu at 2.22 Å"}, "shortest_distances_of_other_pairs_Å": {"Lu–Bi": 3.32, "Bi–Bi": 3.51}, "lowest_mixture_of_other_formulas": [{"formula": "Bi2O3", "space_group": "P2_1/c", "share_of_atoms": 0.75, "formation_energy_eV_per_atom": -1.284, "structure_is_from": "the Materials Project"}, {"formula": "Lu2O3", "space_group": "Ia-3", "share_of_atoms": 0.25, "formation_energy_eV_per_atom": -3.86, "structure_is_from": "the Materials Project"}], "energy_above_that_mixture_meV_per_atom": 67}, "structure": {"cell": {"a": 10.336, "c": 10.951}, "sites": [["Lu", "3a", 0, 0, 0], ["Lu", "3b", 0, 0, 0.5], ["Bi", "18f", 0.0494, 0.257, 0.2058], ["O", "18f", 0.021, 0.1737, 0.869], ["O", "18f", 0.0526, 0.202, 0.3921]], "relaxed_in": "r²SCAN", "before_relaxation": {"source": "a calculated one from the Materials Project", "space_group": "R-3", "cell": {"a": 10.122, "c": 11.378}, "sites": [["Lu", "3a", 0, 0, 0], ["Lu", "3b", 0, 0, 0.5], ["Bi", "18f", 0.0414, 0.262, 0.2079], ["O", "18f", 0.0275, 0.181, 0.875], ["O", "18f", 0.0315, 0.2013, 0.3968]]}}, "notes_on_the_results": {"notes": ["DFT reaches this structure both by itself and after a learned potential has taken the relaxation's first steps. No distortion of lower symmetry was looked for, except any that an order of spins or orbitals brings, so the crystal may be unstable against one.", "Through its 6 O, each Lu shares edges with 6 Bi, and corners with 6 Bi. Through its 6 O, Bi shares edges with 2 Lu and 4 Bi, and corners with 2 Lu and 4 Bi (Bi–O–Bi 111 to 132°).", "No moments survive from a start with parallel spins.", "The band gap is indirect, from the zone-boundary point k = (0.5, 0.5, 0) to the zone-boundary point k = (0, 1, 0.5). The least direct gap lies at the zone-boundary point k = (0, 1, 0.5). Here k is in the reciprocal axes of the conventional cell.", "Without spin–orbit coupling, a wide gap in r²SCAN of an oxide of Bi is typically within about 10% of the measured edge of absorption."]}, "run_times": {"relaxation_and_ground_state": ["r²SCAN single point, 2 runs (20 atoms): 7 s (54 k-points, spin-polarised) and 10 s (128 k-points) on 16 vCPUs.", "r²SCAN single point, 2 runs (20 atoms): 9 s (3×3×3 k-mesh) and 17 s (32 k-points, spin-polarised) on 4 vCPUs (AMD EPYC).", "r²SCAN relaxation, 2 runs (20 atoms): 8 s (3×3×3 k-mesh, 7 steps) and 10 s (54 k-points, 6 steps) on 16 vCPUs (AMD EPYC).", "r²SCAN single point with band energies (20 atoms, 54 k-points, bands at 32 k-points): 9 s on 16 vCPUs (AMD EPYC).", "r²SCAN single point with band energies (20 atoms, 54 k-points, bands at 10 k-points): 11 s on 4 vCPUs (AMD EPYC).", "r²SCAN+SOC single point with band energies, 2 runs (20 atoms, 3×3×3 k-mesh): 12 s (with a search for the band edges over many further k-points) and 13 s (bands at 9 k-points) on 16 vCPUs (AMD EPYC).", "Together these used 21 vCPU-minutes."]}}